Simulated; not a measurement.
{"formula": "Tl2Cu3RhF12", "space_group": "C2/m", "property": "relaxed structure and formation energy", "method": {"name": "r²SCAN+U (U = 3 eV on Cu)", "program": "our DFT code", "known_error": "On oxides, oxysalts and halides of mono- and divalent Cu in our tests, each left out of the fit of its elements' energies, it missed measured formation enthalpies by 0.02 eV per atom on average. Its competing phases and elements may have used any of our builds. Put on one zero, their energies agreed within 0.13 meV per atom in nine of ten, but about one magnetic run in fifty ended in another state."}, "notes": ["The values with spin–orbit coupling rest on a further run, with no atom moved and the spins started along c. All the others leave it out. In our tests on six compounds, our DFT code and VASP differed by 0.01 eV per atom on average in the coupling's effect on the formation energy.", "The hull is built from a list of measured and predicted phases of these elements, in the same method. Most of those were relaxed by a learned potential and then loosely by DFT, which in a few left the potential's cell as it was.", "The energies of the metals with a U, and of O₂, F₂ and Cl₂, each have a shift that is fitted to measured formation enthalpies.", "A label such as Cu1 counts that element's sites, in the structure's order.", "The formation energy is relative to hcp Tl, Cu's fitted energy, fcc Rh and F₂'s fitted energy.", "Our list of phases has no other structure of this formula, so none was compared.", "The magnetic orders were compared without spin–orbit coupling, which is strong on Rh, and can change which is lowest.", "r²SCAN+U can choose the wrong magnetic order, or give one to a crystal that really has none.", "Where Cu is beyond divalent, the gap and the moments can be false: r²SCAN with a U gave both to LaCuO₃, whose films are paramagnetic metals (Wang et al., arXiv:2504.07369, 2025)."], "caution": "Some of these results are doubtful; see the notes after them.", "values": {"formation_energy_eV_per_atom": -1.89, "energy_above_hull_meV_per_atom": 26, "band_gap_eV": 0.39, "gap_is_direct": false, "least_direct_gap_eV": 0.47, "density_g_per_cm3": 5.45, "volume_Å3_per_atom": 15.76, "magnetic_order": "ferrimagnetic", "kind_of_order_is_decided_in_this_method": true, "net_moment_μB_per_formula_unit": 0.0, "formation_energy_with_spin_orbit_eV_per_atom": -1.869, "band_gap_with_spin_orbit_eV": 0.37, "dimensions_of_bonding": 3, "is_polar": false, "nearest_neighbours_Å": {"Cu–F": 1.9, "Rh–F": 1.9, "Tl–F": 2.79}, "neighbours": {"Tl": "7 F at 2.79 to 3.28 Å [6 more F at 3.62 to 3.66 Å]", "Cu1 and Cu2": "6 F (4 at 1.90 to 1.91 and 2 at 2.26 to 2.28 Å) [CuF₆ octahedron, uneven bonds, angles 82 to 98°]", "Rh": "6 F (4 at 1.90 and 2 at 1.95 Å) [RhF₆ octahedron, angles 86 to 94°]", "F1 and F3": "1 Rh at 1.90 to 1.95 Å, 1 Cu at 2.26 to 2.28 Å (Rh–F–Cu 134 to 136°) and 1 Tl at 3.05 to 3.08 Å", "F2": "2 Cu at 1.91 Å (136° apart) and 2 Tl at 3.05 and 3.28 Å", "F4": "2 Cu at 1.90 Å (135° apart) and 1 Tl at 2.79 Å"}, "shortest_distances_of_other_pairs_Å": {"Cu–Cu": 3.52, "Tl–Cu": 3.74, "Tl–Rh": 3.8, "Cu–Rh": 3.86}, "lowest_mixture_of_other_formulas": [{"formula": "CuF2", "space_group": "P2_1/c", "share_of_atoms": 0.5, "formation_energy_eV_per_atom": -1.878, "structure_is_from": "the Materials Project"}, {"formula": "Tl2RhF7", "space_group": "P2_1/c", "share_of_atoms": 0.278, "formation_energy_eV_per_atom": -1.97, "structure_is_by_analogy": true}, {"formula": "Tl3RhF6", "space_group": "C2/m", "share_of_atoms": 0.139, "formation_energy_eV_per_atom": -1.948, "structure_is_by_analogy": true}, {"formula": "TlRhF4", "space_group": "C2/c", "share_of_atoms": 0.083, "formation_energy_eV_per_atom": -1.911, "structure_is_from": "OQMD"}], "energy_above_that_mixture_meV_per_atom": 26}, "structure": {"cell": {"a": 12.157, "b": 7.09, "c": 7.796, "beta": 122.4}, "sites": [["Tl", "4i", 0.3619, 0, 0.697], ["Cu", "2a", 0, 0, 0], ["Cu", "4e", 0.25, 0.25, 0], ["Rh", "2c", 0, 0, 0.5], ["F", "4i", 0.077, 0, 0.3353], ["F", "4i", 0.3188, 0, 0.0479], ["F", "8j", 0.1242, 0.1894, 0.6596], ["F", "8j", 0.1243, 0.1951, 0.0664]], "relaxed_in": "r²SCAN+U (U = 3 eV on Cu)", "before_relaxation": {"source": "a calculated one from the Alexandria database", "space_group": "R-3m", "cell": {"a": 7.157, "c": 19.221}, "sites": [["Tl", "6c", 0, 0, 0.3911], ["Cu", "9d", 0.5, 0, 0.5], ["Rh", "3a", 0, 0, 0], ["F", "18h", 0.1338, 0.8662, 0.1883], ["F", "18h", 0.1338, 0.8662, 0.9446]]}}, "notes_on_the_results": {"notes": ["DFT reaches this structure both by itself and after a learned potential has taken the relaxation's first steps. No distortion of lower symmetry was looked for, except any that an order of spins or orbitals brings, so the crystal may be unstable against one.", "The crystal's relaxation began in space group R-3m with 18 atoms in the primitive cell, and didn't keep that symmetry.", "Through its 7 F, Tl shares faces with 2 Cu and 1 Rh, an edge with 1 Tl, and corners with 5 Cu. Through its 6 F, Cu1 shares corners with 6 Tl, 4 Cu (Cu–F–Cu 135°) and 2 Rh. Through its 6 F, Cu2 shares faces with 2 Tl, and corners with 2 Tl, 4 Cu (Cu–F–Cu 135 to 136°) and 2 Rh. Through its 6 F, Rh shares faces with 2 Tl, and corners with 6 Cu.", "Occupations of the d shells' natural orbitals, out of 1 for each spin, with U = 3 eV on Cu: Cu2, majority 1.00 × 2, 0.99 × 3 and minority 1.00 × 2, 0.99, 0.98, 0.21; Cu1, majority 1.00, 0.99 × 4 and minority 1.00 × 2, 0.99, 0.98, 0.21.", "The electrons with a U may settle in several states, and this is the lowest that a search found in this cell.", "The band gap is indirect, from the zone-boundary point k = (0.5, 0.5, 0) to the zone-boundary point k = (0, 0, 0.5). Both edges of the gap belong to the spin of the positive moments. The least direct gap within one spin lies at the zone-boundary point k = (0.5, 0.5, 0). Here k is in the reciprocal axes of the conventional cell.", "Spin–orbit coupling changes the gap by at most a third, and on average narrows the direct gaps by under a third of the least one, so the bands are taken not to be inverted by it.", "The crystal has moments on Rh, which has no U, and in our tests on such compounds the gap in r²SCAN+U was typically a third of HSE06's."]}, "run_times": {"relaxation_and_ground_state": ["The learned potential PET-MAD, first guess at the structure, which DFT may not use (18 atoms): 16 s on 4 vCPUs (AMD EPYC).", "Our DFT code, r²SCAN+U single point, 14 runs (18 atoms): from 17 s (50 k-points, light settings) to 53 s (50 k-points, spin-polarised) on 4 vCPUs (Intel Xeon), summing to 7.7 min.", "Our DFT code, r²SCAN+U single point, 4 runs (36 atoms, 32 k-points, spin-polarised, light settings): 18 to 33 s each on 16 vCPUs (Intel Xeon), summing to 91 s.", "Our DFT code, r²SCAN+U search for the lowest filling of the orbitals, 4 runs (18 atoms, 2×2×2 k-mesh, spin-polarised, light settings): 33 s to 5.9 min each on 4 vCPUs (Intel Xeon), summing to 11 min.", "Our DFT code, r²SCAN+U relaxation, 10 runs (spin-polarised): from 19 s (18 atoms, 72 k-points, 2 steps) to 2.6 min (18 atoms, 108 k-points, 17 steps) on 16 vCPUs, summing to 14 min.", "Our DFT code, r²SCAN+U single point, 3 runs (spin-polarised): from 22 s (36 atoms, 25 k-points, light settings) to 31 s (18 atoms, 200 k-points) on 16 vCPUs (Intel Xeon), summing to 79 s.", "Our DFT code, r²SCAN+U single point, 4 runs (18 atoms, spin-polarised): from 43 s (50 k-points, light settings) to 59 s (50 k-points) on 4 vCPUs (Intel Xeon), summing to 3.4 min.", "Our DFT code, r²SCAN+U relaxation, 3 runs (18 atoms, spin-polarised): from 57 s (50 k-points, 6 steps) to 67 s (162 k-points, 2 steps) on 16 vCPUs (Intel Xeon), summing to 3.1 min.", "Our DFT code, r²SCAN+U single point with band energies, 3 runs (18 atoms, spin-polarised): from 19 s (48 k-points, bands at 17 k-points) to 98 s (200 k-points, bands at 132 k-points) on 16 vCPUs (Intel Xeon), summing to 2.9 min.", "Our DFT code, r²SCAN+U+SOC single point with band energies, 2 runs (18 atoms, 48 k-points): 59 s (with a search for the band edges over many further k-points) and 61 s (bands at 17 k-points) on 16 vCPUs (Intel Xeon).", "Together these used 8.2 vCPU-hours."]}}